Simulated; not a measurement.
{"formula": "LiAlCr4Te8", "space_group": "F-43m", "property": "band gap", "method": {"name": "HSE06, without phonons or spin–orbit coupling", "program": "dft", "known_error": "In our tests on 44 magnetic insulators of 3d metals, HSE06 missed the measured gap, mostly an edge of absorption, by 0.7 eV on average, and was usually too wide."}, "notes": ["The least direct gap is taken within one spin.", "Spin–orbit coupling, which is left out, may narrow or close this gap.", "In our tests on 257 tellurides, it took 0.2 eV off the gap in the median, and up to 0.6.", "HSE06 can open a false gap in a magnetic chalcogenide, pnictide or intermetallic compound of V, Cr, Fe, Co or Ni that is really a metal, or make a real gap far too wide: in one of our tests three times the measured one.", "HSE06 with spin–orbit coupling isn't set up here for magnets.", "The remaining notes are on the crystal's structure and ground state.", "r²SCAN+rVV10 can choose the wrong magnetic order, or give one to a crystal that really has none."], "caution": "The crystal's structure or ground state is in some doubt; see the notes after the results.", "structure": {"cell": {"a": 11.415}, "sites": [["Li", "4a", 0, 0, 0], ["Al", "4c", 0.25, 0.25, 0.25], ["Cr", "16e", 0.6287, 0.6287, 0.6287], ["Te", "16e", 0.384, 0.384, 0.384], ["Te", "16e", 0.8646, 0.8646, 0.8646]], "relaxed_in": "r²SCAN+rVV10", "starting_structure": "a calculated one, made by putting other elements into a structure from the Materials Project or the Crystallography Open Database and relaxing it with the learned potential PET-OMat"}, "values": {"band_gap_eV": 0.52, "gap_type": "indirect", "valence_top_at": "Γ", "conduction_bottom_at": "X", "least_direct_gap_eV": 0.72, "least_direct_gap_at": "Γ", "band_gap_with_spin_orbit_eV": null}, "ground_state": {"method": "r²SCAN+rVV10", "program": "dft", "energy_above_hull_meV_per_atom": 12, "band_gap_eV": 0.3, "band_gap_with_spin_orbit_eV": 0.0, "magnetic_order": "ferromagnetic", "kind_of_order_is_decided_in_this_method": false}, "notes_on_the_results": {"notes": ["Both edges belong to the majority spin.", "The remaining notes are on the crystal's structure and ground state.", "The magnetic order is undecided, since the lowest states are too close to rank with confidence.", "The gap depends on the order: in r²SCAN+rVV10 and on the same k-points, another state, with opposed spins and no net moment, has a gap that is 0.30 eV wider.", "Calculated moments can open a gap as narrow as this crystal's in one that is really a metal, as r²SCAN's do in TaSe₂, though a real gap may also be wider."]}, "run_times": {"this_property": ["HSE06 single point with band energies, 3 runs (14 atoms, 3×3×3 k-mesh, spin-polarised): from 70 s (bands at 3 k-points) to 2.1 min (bands at 2 k-points) on 16 vCPUs (Intel Xeon), summing to 5.0 min.", "PBEsol+U single point, 6 runs (14 atoms, 2×2×2 k-mesh, spin-polarised): 10 to 18 s each on 4 vCPUs (Intel Xeon), summing to 88 s.", "PBEsol+U search for the lowest filling of the orbitals (14 atoms, 2×2×2 k-mesh, spin-polarised, light settings): 1.8 min on 4 vCPUs (Intel Xeon).", "Together these used 94 vCPU-minutes."]}}